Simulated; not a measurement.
{"formula": "La4GeAs2Te", "space_group": "P2/m", "property": "orbital make-up of the electronic states", "method": {"name": "r²SCAN+rVV10, with Löwdin's projections of the states", "program": "our DFT code", "known_error": "In our tests on 61 crystals, our DFT code and VASP agreed within 0.05 eV on a centre and 1 point on a share nine times in ten, but another choice of orbitals often changes a share by 10 to 60% of itself, and typically moves a centre by 0.1 eV, or by 0.3 for an early metal's d and 0.7 for a metal's p."}, "notes": ["Our DFT code projects the states on free atoms' orbitals, made orthogonal by Löwdin's method, and our own script averages over energy, so counts and shares are approximate.", "A shell's centre is the mean energy of the middle 80% of its filled states, over all its element's atoms, and its marks are the means around their 10% and 90% points. Its count includes its share of the bonds, so a formally empty shell has one too.", "Energies are from the Fermi level, and states are counted down to −12 eV, or −17 for La 5d, Ge 4s, Ge 4p, As 4s, As 4p, Te 5s and Te 5p. A shell may have gaps between its marks, so its centre is a mean and needn't be a level. Weight in a distant band can pull a mark far out, and the centre too.", "Densities of states are of both spins, and are converged to about 5%, except beside narrow peaks and in dips. Those at the Fermi level are averaged over about 0.1 eV, so beside a steep edge they take in its tail.", "The rest of the states lies in shells that aren't named, such as most elements' outer s, or in no orbital, as between the atoms. Most metals' empty p shells aren't projected on, so their neighbours' counts and shares take in part of that weight.", "The d shell of La is wide enough to take in part of the neighbours' states, so its weight in the filled states and at the Fermi level can be too high.", "The f shell of La is empty in the free atom, so its count is mixed in from other states, and its weight in the filled states and at the Fermi level depends much on the projection.", "These states are calculated without spin–orbit coupling, which would split Te 5p."], "structure": {"cell": {"a": 7.68, "b": 4.415, "c": 7.69, "beta": 109.18}, "sites": [["La", "2m", 0.264, 0, 0.7663], ["La", "2n", 0.2563, 0.5, 0.2438], ["Ge", "1a", 0, 0, 0], ["As", "1e", 0.5, 0.5, 0], ["As", "1g", 0.5, 0, 0.5], ["Te", "1f", 0, 0.5, 0.5]], "relaxed_in": "r²SCAN+rVV10", "starting_structure": "a calculated one from the Alexandria database"}, "values": {"filled_shells": {"La 5d": {"electrons_per_atom": 2.0, "centre_eV": null, "lower_mark_eV": null, "upper_mark_eV": -0.5}, "La 4f": {"electrons_per_atom": 0.2, "centre_eV": -1.51, "lower_mark_eV": -4.7, "upper_mark_eV": -0.3}, "Ge 4s": {"electrons_per_atom": 1.4, "centre_eV": -7.14, "lower_mark_eV": -7.2, "upper_mark_eV": -6.7}, "Ge 4p": {"electrons_per_atom": 3.1, "centre_eV": -0.81, "lower_mark_eV": -2.3, "upper_mark_eV": -0.3}, "As 4s": {"electrons_per_atom": 1.5, "centre_eV": -9.96, "lower_mark_eV": -10.1, "upper_mark_eV": -9.8}, "As 4p": {"electrons_per_atom": 3.8, "centre_eV": -1.99, "lower_mark_eV": -2.9, "upper_mark_eV": -1.4}, "Te 5s": {"electrons_per_atom": 1.6, "centre_eV": -11.49, "lower_mark_eV": -11.6, "upper_mark_eV": -11.2}, "Te 5p": {"electrons_per_atom": 4.4, "centre_eV": -3.24, "lower_mark_eV": -3.8, "upper_mark_eV": -2.0}}, "states_at_the_fermi_level_per_eV_per_atom": 0.15, "mean_states_per_eV_per_atom_in_ranges_from_the_fermi_level": {"−1.5 to 0 eV": 0.51, "−0.3 to 0 eV": 0.26, "0 to 0.3 eV": 0.16, "0 to 1.5 eV": 0.38}, "shares_at_the_fermi_level_percent": {"La 5d": 47, "Ge 4p": 28, "As 4p": 12, "La 4f": 9, "Te 5p": 1, "the rest": 3}, "states_at_the_fermi_level_per_eV_per_atom_of_its_element": {"La 5d": 0.14, "La 4f": 0.027, "Ge 4s": 0.001, "Ge 4p": 0.34, "As 4s": 0.001, "As 4p": 0.073, "Te 5s": 0.0, "Te 5p": 0.015}}, "ground_state": {"method": "r²SCAN+rVV10", "program": "our DFT code", "energy_above_hull_meV_per_atom": 28, "magnetic_order": "none"}, "notes_on_the_results": {"notes": ["Part of La 5d lies far down, among the s bands, which pull its lower mark down to −7.8 eV, and can pull its centre too, which comes out at −2.24 eV, so neither is given as a value.", "Within 1.5 eV of the Fermi level the density of states, per eV and atom and averaged over about 0.1 eV, is highest (1.18) at −0.75 eV. It stays above half of that from −0.97 to −0.38 eV. Within 1.5 eV of the Fermi level it is lowest (0.013) at −1.30 eV."]}, "run_times": {"this_property": ["Our DFT code, r²SCAN+rVV10 single point with density of states (8 atoms, 200 k-points, 1,215-point k-mesh for the density of states): 43 s on 16 vCPUs (AMD EPYC)."]}}